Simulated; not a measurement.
{"property": "XPS core-level shifts at a defect", "host": "rutile TiO₂", "formula": "TiO2", "space_group": "P4_2/mnm", "defect": "Hf on a site of Ti", "symbol": "Hf_Ti(0)", "charge": 0, "series": ["Core-level shifts of the host's atoms around a guest on a site of Ti in rutile TiO₂"], "method": "Every value is calculated by DFT, and not measured, in the plane-wave PAW program VASP 6.6.1. The cell has 144 sites, on a lattice from r²SCAN in our DFT code, with one mean-value k-point, a cutoff of 410 eV and the PAW files Hf_sv_GW, O and Ti_sv. The start is the lowest state of this charge in an earlier search of many sites, shapes and spins, in r²SCAN and HSE06. Its relaxation is in the meta-GGA r²SCAN, as a closed shell. That state's bonds, charges and core levels are used to choose at most three atoms, within 5.5 Å of the defect. On that structure, r²SCAN, the screened hybrid HSE06 and the GGA PBEsol give each one's binding energy as the difference of two total energies (ΔSCF), without and with a whole core hole. Its electron leaves the cell, the valence electrons relax, and the atoms and the other core electrons are held. The hole has no spin, and there is no spin–orbit coupling. Such an energy holds a constant of the PAW file, so only its shift is given, from a reference in the same supercell. Our own code aligns each cell with the perfect one by its far atoms' core levels, and takes out the potential of a charged defect's images, as Kumagai and Oba's point charges (Phys. Rev. B 89, 195205) in the crystal's calculated static permittivity. Bader charges are from critic2, with the smooth valence density summed in the whole density's basins, so they can differ from all-electron ones. The warm-ups start from neutral atoms' density, which in a charged cell draws a harmless warning from VASP's mixer (BRMIX).", "definitions": "A positive shift is to a higher binding energy. It's that between two peaks of one sample, with one Fermi level, in the limit of few defects. A defect that moves the Fermi level also moves all the peaks together, which isn't counted. A charged defect's own potential is counted, with no screening by free carriers or by a nearby defect of the other sign. The initial-state part is from the Kohn–Sham core level in the ground state, and the screening part is the rest, which is negative where the electrons screen the hole better than at the reference. The final state is the one that an SCF with a closed shell reached, and there are no satellites, widths or intensities. Few atoms lie beside a dilute defect, so a shift doesn't show that its peak could be seen. A small v is a vacancy.", "lab_check": "This method missed its lab check, whose mark was a mean miss of 25%. On 36 shifts of a host's atom with one or two known bonds changed, r²SCAN's mean miss was 0.63 eV, or 56% of the measured shifts' mean size (59% in HSE06 and 52% in PBEsol). Of the 34 that were measured at 0.3 eV or more, it gave 33 the right sign and 1 almost no shift, but it gave the smaller shift of Si–H in silicon the wrong sign. All are lines of O, C, Si, Ge or As, so no metal's line was checked, and none was measured at a lone defect in a bulk crystal. They are of the same bond at a surface, at an interface or in a film, where its strain, screening and charge differ. Our shift was too large in 13 of the 14 where our defect was charged (mostly O–H), and too small in 15 of the 22 where it was neutral. On 6 shifts between two forms of a guest, mostly in heavily doped or implanted samples, r²SCAN's mean miss was 2.55 eV (89%), with every sign right. Most of that miss is from two shifts in SiO₂ between forms of opposite charge, which it made about 2.5 times too large.", "known_error": "In our tests in r²SCAN, a cell about twice as large moved 35 shifts at 16 charged defects by a mean 0.02 eV (1.5% of their mean size) and at most 0.08, and 12 shifts at 6 neutral ones by a mean 0.04 eV (6%) and at most 0.15, at a deep defect in silicon. A cutoff of 600 eV with harder PAW files for the light elements moved 20 shifts by a mean 0.01 eV (0.7%). Like atoms' core levels in the perfect cells differ by up to 0.04 eV, and mostly by under 0.01, so a shift of under 0.1 eV means little. Searching 47 defects again, with three times the random moves, found a state that was over 0.1 eV lower at 5 of their 154 stable charges (3%), all in oxides.", "notes": ["Hf's own line isn't given, as this defect is the reference for Hf's other forms in this crystal."], "lines": [{"line": "O 1s", "atom": "O4", "which": "the O whose bonds the defect changes most, or one of several such, which is on or near a site of its own, 2.1 Å from the nearest part of the defect", "neighbours_in_r²SCAN": "2 Ti at 1.94 to 1.95 Å and 1 Hf at 2.05 Å", "Bader_charge_in_r²SCAN_e": -1.21, "against": "the line of O in the perfect crystal", "shift_eV": {"r²SCAN": 0.04, "HSE06": 0.03, "PBEsol": 0.05}, "agreement_between_methods": "The three methods agree that it's within 0.1 eV of zero. They span 0.02 eV.", "parts_in_r²SCAN_eV": {"initial_state": -0.15, "screening": 0.19}, "alignment_and_images_included_in_r²SCAN_eV": 0.05, "reference_sites_in_r²SCAN": [{"neighbours": "3 Ti at 1.95 to 1.98 Å", "Bader_charge_e": -1.17}]}, {"line": "Ti 2p", "atom": "Ti8", "which": "of the Ti at and around the defect, the one with the largest initial-state shift, which is on or near a site of its own, 3.0 Å from the nearest part of the defect", "neighbours_in_r²SCAN": "6 O at 1.92 to 2.01 Å", "Bader_charge_in_r²SCAN_e": 2.33, "against": "the line of Ti in the perfect crystal", "shift_eV": {"r²SCAN": -0.07, "HSE06": -0.07, "PBEsol": -0.07}, "agreement_between_methods": "The three methods agree that it's within 0.1 eV of zero. They span 0.00 eV.", "parts_in_r²SCAN_eV": {"initial_state": -0.1, "screening": 0.03}, "alignment_and_images_included_in_r²SCAN_eV": 0.05, "reference_sites_in_r²SCAN": [{"neighbours": "6 O at 1.95 to 1.98 Å", "Bader_charge_e": 2.34}]}], "structure_in_r²SCAN": {"shape": "One Hf lies on a 6-fold site of Ti, with 6 O at 2.05 Å.", "largest_force_eV_per_Å": 0.04, "triplet_above_the_closed_shell_at_this_structure_and_k_point_eV": 2.39, "nearest_and_most_shifted_atoms": {"columns": "atom, x, y and z (Å from the defect's middle), Bader charge (e), and initial-state shift (eV; O 1s and Ti 2p) from its own site in the perfect crystal, or for one of the defect's own atoms from its reference", "rows": ["Hf1 0.000 0.000 0.000 +2.64 –", "O2 1.448 1.448 0.001 -1.21 -0.10", "O3 -1.448 -1.448 0.000 -1.21 -0.10", "O4 0.924 -0.925 -1.582 -1.21 -0.15", "O5 -0.926 0.924 1.582 -1.21 -0.15", "O6 -0.927 0.925 -1.581 -1.21 -0.15", "O7 0.925 -0.925 1.582 -1.21 -0.15", "Ti8 -0.019 -0.009 -3.023 +2.33 -0.10", "Ti9 0.015 0.009 3.025 +2.33 -0.10", "O10 1.385 -3.178 0.001 -1.18 -0.03", "O11 3.178 -1.385 0.002 -1.18 -0.02", "O12 -1.387 3.177 0.001 -1.18 -0.03", "O13 -3.180 1.385 0.000 -1.18 -0.02", "O14 1.405 1.406 -2.959 -1.17 -0.05", "O15 1.406 1.407 2.961 -1.17 -0.05", "O16 -1.407 -1.406 2.961 -1.17 -0.05"]}, "primitive_cell_Å": ["0.0000 0.0000 2.9532", "4.5962 0.0000 0.0000", "0.0000 4.5962 0.0000"], "supercell_matrix": [[3, 0, 2], [-3, 2, 0], [-3, 0, 2]], "nearest_image_Å": 12.8}, "run_times": ["r²SCAN relaxation in VASP, with core levels and a triplet's single point (144 atoms): 801 s on 16 vCPUs (AMD EPYC).", "r²SCAN relaxation of the perfect cell in VASP, with core levels and Bader charges (144 atoms): 364 s on 16 vCPUs (AMD EPYC).", "r²SCAN single point in VASP, and its Bader charges in critic2, 2 runs (144 atoms): 256 to 300 s each on 16 vCPUs (AMD EPYC).", "r²SCAN single points without a core hole and with each, in VASP, from a semilocal warm-up, 3 runs (144 atoms): 408 to 1,442 s each on 16 vCPUs (AMD EPYC, Intel Xeon).", "HSE06 single point without a core hole, in VASP, from a semilocal warm-up, 2 runs (144 atoms): 1,657 to 1,678 s each on 16 vCPUs (AMD EPYC).", "HSE06 single point with a core hole, in VASP, from a semilocal warm-up, 4 runs (144 atoms): 2,443 to 3,281 s each on 16 vCPUs (AMD EPYC, Intel Xeon).", "PBEsol single points without a core hole and with each, in VASP, from a semilocal warm-up, 3 runs (144 atoms): 265 to 583 s each on 16 vCPUs (AMD EPYC, Intel Xeon).", "PBEsol single point without a core hole, in VASP, from a semilocal warm-up (144 atoms): 177 s on 16 vCPUs (AMD EPYC)."]}